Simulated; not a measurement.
{"formula": "CaCu2Al2", "space_group": "P4/nmm", "property": "relaxed structure and formation energy", "method": {"name": "r²SCAN", "program": "dft", "known_error": "On alloys and other crystals with few anions or none in our tests, it missed measured formation enthalpies by 0.05 eV per atom and volumes by 1.5% on average. Its competing phases and elements may have used any of our builds. Put on one zero, their energies agreed within 0.13 meV per atom in nine of ten, but about one magnetic run in fifty ended in another state."}, "notes": ["A learned potential took the relaxation's first steps, and DFT finished it. No distortion of lower symmetry was looked for, except any that an order of spins or orbitals brings, so the crystal may be unstable against one.", "The hull is built from a list of measured and predicted phases of these elements, in the same method. Most of those were relaxed by a learned potential and then loosely by DFT, which in a few left the potential's cell as it was.", "In our tests the cohesive energies of 22 transition metals missed by 0.4 eV per atom on average, and a compound carries its elements' errors in proportion.", "The states at the Fermi level are averaged over about 0.1 eV.", "A label such as Cu1 counts that element's sites, in the structure's order.", "The formation energy is relative to fcc Ca, fcc Cu and fcc Al."], "values": {"formation_energy_eV_per_atom": -0.274, "energy_above_hull_meV_per_atom": 58, "cohesive_energy_eV_per_atom": 3.69, "band_gap_eV": 0.0, "states_at_fermi_level_per_eV_per_atom": 0.45, "unenhanced_sommerfeld_coefficient_mJ_per_K2_per_mol_of_atoms": 1.05, "density_g_per_cm3": 4.13, "volume_Å3_per_atom": 17.79, "magnetic_order": "none", "dimensions_of_bonding": 3, "is_polar": false, "nearest_neighbours_Å": {"Cu–Al": 2.43, "Ca–Cu": 3.19}, "neighbours": {"Ca": "8 Cu (4 at 3.19 and 4 at 3.27 Å) and 8 Al (4 at 3.21 and 4 at 3.32 Å)", "Cu1": "4 Al at 2.43 Å, 4 Cu at 2.95 Å and 4 Ca at 3.27 Å [distorted cuboctahedron]", "Cu2": "5 Al (1 at 2.47 and 4 at 2.50 Å) and 4 Ca at 3.19 Å", "Al1": "4 Cu at 2.50 Å, 4 Al at 2.95 Å and 4 Ca at 3.32 Å [distorted cuboctahedron]", "Al2": "5 Cu (4 at 2.43 and 1 at 2.47 Å) and 4 Ca at 3.21 Å"}, "lowest_mixture_of_other_formulas": [{"formula": "CaCuAl2", "space_group": "Cmcm", "share_of_atoms": 0.4, "formation_energy_eV_per_atom": -0.362, "structure_is_by_analogy": true}, {"formula": "CaCu2Al", "space_group": "P6_3/mmc", "share_of_atoms": 0.3, "formation_energy_eV_per_atom": -0.279, "structure_is_from": "Alexandria"}, {"formula": "CaCu6Al5", "space_group": "Fddd", "share_of_atoms": 0.3, "formation_energy_eV_per_atom": -0.342, "structure_is_by_analogy": true}], "energy_above_that_mixture_meV_per_atom": 58}, "structure": {"origin_choice": 2, "cell": {"a": 4.176, "c": 10.202}, "sites": [["Ca", "2c", 0.25, 0.25, 0.247], ["Cu", "2a", 0.75, 0.25, 0], ["Cu", "2c", 0.25, 0.25, 0.635], ["Al", "2b", 0.75, 0.25, 0.5], ["Al", "2c", 0.25, 0.25, 0.8773]], "relaxed_in": "r²SCAN", "before_relaxation": {"source": "a calculated one from the Alexandria database", "space_group": "P4/nmm", "origin_choice": 2, "cell": {"a": 4.172, "c": 10.435}, "sites": [["Ca", "2c", 0.25, 0.25, 0.2484], ["Cu", "2a", 0.75, 0.25, 0], ["Cu", "2c", 0.25, 0.25, 0.636], ["Al", "2b", 0.75, 0.25, 0.5], ["Al", "2c", 0.25, 0.25, 0.8744]]}}, "notes_on_the_results": {"notes": ["Another structure of this formula, one from Alexandria in space group I4/mmm, lies 13 meV per atom below the crystal. That structure has a formation energy of −0.286 eV per atom and 17.7 Å³ per atom, and is listed with 5 atoms in its primitive cell. On its own mesh of k-points, that structure's gap is zero in r²SCAN.", "No lower state came from starting with parallel spins."]}, "run_times": {"relaxation_and_ground_state": ["The learned potential PET-MAD, first guess at the structure, which DFT may not use (10 atoms): 11 s on 4 vCPUs (AMD EPYC).", "r²SCAN single point, 5 runs (10 atoms): from 9 s (196 k-points, light settings) to 18 s (64 k-points, spin-polarised) on 4 vCPUs (Intel Xeon), summing to 74 s.", "r²SCAN relaxation, 2 runs (10 atoms): 7 s (256 k-points, 6 steps) and 14 s (486 k-points, 5 steps) on 16 vCPUs (Intel Xeon).", "r²SCAN single point with band energies (10 atoms, 256 k-points, bands at 126 k-points): 10 s on 16 vCPUs (Intel Xeon).", "Together these used 14 vCPU-minutes."]}}